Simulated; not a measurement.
{"material": "amorphous Si₀.₈La₀.₂O₁.₉ on 4H-SiC", "family": "amorphous insulators on GaN and silicon carbide", "design": {"channel": "4H-SiC", "host": "Si", "guest": "La", "share": 0.2, "nitrogen": 0}, "what": "one cell of amorphous Si₀.₈La₀.₂O₁.₉", "formula": "La8O76Si32", "method": "Quenched from the melt with the learned potential PET-MAD, which also gave the vibrations, and relaxed with its cell in r²SCAN (our DFT code). The gap with vibrations is from one snapshot, so its difference from the gap at rest is noisy. A gap is at Γ. It passes over one filled level for every 20 anions, and up to as many empty ones that are spread over fewer than ten atoms. The optical permittivity is from r²SCAN in VASP.", "check_against_measurements": {"summary": "Barriers for holes were compared with 18 photoemission values from three groups, mostly of simple oxides on GaN. A change of insulator within one group's values was 0.63 eV off, against 1.03 eV for predicting no change, but among the metal oxides alone it was hardly better than predicting no change. Barriers for electrons failed the same check (1.6 eV off, no better than no change), and oxynitrides, the interface's own dipole and the other properties are unchecked.", "properties": {"barrier for holes": {"bar": "missed, with an error in a change of 0.63 eV, where 0.5 was allowed and predicting no change gives 1.03", "least_change_taken_as_resolved": "0.65 eV"}}, "failed": {"barrier for electrons": "an error in a change of 1.63 eV, against a bar of 0.50 and 1.60 for predicting no change"}}, "caveats": ["The hybrid's gaps of these glasses can miss those of real films by about 2 eV either way. Silica's is 9.9 eV against a measured 8.9 (Afanas'ev and Stesmans, 2000), and MgO's barriers on GaN are 2.3 eV for holes and 0.1 for electrons, against a measured 1.2 and 2.8 (Supardan and colleagues, 2019)."], "caution": "Some of these results are doubtful; see the notes after them.", "quench_ps": 13.8, "partly_crystallised": false, "density_g_cm3": 3.17, "optical_permittivity_zz": 2.537, "gap_ev": {"r2scan": 5.115, "hse06": 6.105, "dielectric_dependent_pbe0": 8.253, "dielectric_dependent_pbe0_with_vibrations": 8.071}, "cations": {"La": {"anions_around": 6.75, "median_bond_angstrom": 2.561}, "Si": {"anions_around": 4.0, "median_bond_angstrom": 1.622}}, "largest_force_left_ev_angstrom": 0.042, "structure_from_learned_potential": {"lattice_angstrom": [[11.876, 0.0, 0.0], [0.0, 11.876, 0.0], [0.0, 0.0, 11.876]], "sites_fractional": [["O", 0.1333, 0.9, 0.7905], ["La", 0.1242, 0.0543, 0.382], ["O", 0.8929, 0.1517, 0.8826], ["O", 0.2734, 0.3622, 0.3971], ["Si", 0.1153, 0.3817, 0.768], ["O", 0.7999, 0.8273, 0.9815], ["Si", 0.8838, 0.4481, 0.1559], ["O", 0.1317, 0.2652, 0.7039], ["Si", 0.6621, 0.8647, 0.4891], ["O", 0.4437, 0.293, 0.5341], ["O", 0.6728, 0.9701, 0.5751], ["Si", 0.6808, 0.5843, 0.1796], ["O", 0.5641, 0.9743, 0.0493], ["Si", 0.3758, 0.0827, 0.2883], ["O", 0.5172, 0.867, 0.2414], ["O", 0.7691, 0.6787, 0.2273], ["Si", 0.4473, 0.8572, 0.817], ["Si", 0.5634, 0.2483, 0.5796], ["O", 0.6559, 0.2022, 0.4899], ["Si", 0.2579, 0.7977, 0.0546], ["O", 0.9928, 0.088, 0.6807], ["O", 0.214, 0.4316, 0.8445], ["O", 0.1905, 0.9119, 0.0853], ["O", 0.8836, 0.5354, 0.8064], ["O", 0.3928, 0.8184, 0.0714], ["Si", 0.9909, 0.8323, 0.423], ["O", 0.3855, 0.9532, 0.8895], ["O", 0.1229, 0.0827, 0.949], ["Si", 0.4283, 0.2697, 0.9069], ["O", 0.7213, 0.9011, 0.3721], ["O", 0.899, 0.6205, 0.6056], ["Si", 0.9433, 0.3511, 0.4937], ["O", 0.5327, 0.8324, 0.4606], ["O", 0.9552, 0.5574, 0.205], ["O", 0.455, 0.4851, 0.4273], ["O", 0.2247, 0.7157, 0.1598], ["O", 0.3561, 0.7527, 0.3473], ["Si", 0.8472, 0.7491, 0.6124], ["Si", 0.4653, 0.9202, 0.1253], ["O", 0.9504, 0.3383, 0.1936], ["O", 0.1882, 0.605, 0.3474], ["Si", 0.4458, 0.8548, 0.3578], ["Si", 0.7406, 0.2256, 0.3868], ["O", 0.564, 0.1917, 0.124], ["La", 0.2629, 0.0619, 0.7913], ["La", 0.944, 0.9597, 0.8055], ["Si", 0.4715, 0.4967, 0.2938], ["O", 0.7289, 0.757, 0.5423], ["O", 0.8823, 0.4504, 0.0157], ["O", 0.9774, 0.9421, 0.0174], ["O", 0.008, 0.3654, 0.8573], ["La", 0.0123, 0.2345, 0.0291], ["O", 0.8389, 0.313, 0.4165], ["O", 0.3024, 0.4706, 0.5875], ["Si", 0.7602, 0.1634, 0.864], ["La", 0.144, 0.4201, 0.2774], ["O", 0.1212, 0.8587, 0.4214], ["O", 0.0659, 0.5592, 0.945], ["O", 0.8143, 0.9523, 0.1755], ["O", 0.9413, 0.8275, 0.5511], ["La", 0.702, 0.6966, 0.8761], ["Si", 0.9252, 0.5084, 0.6764], ["O", 0.795, 0.1094, 0.3391], ["Si", 0.5829, 0.1074, 0.0211], ["Si", 0.5452, 0.2562, 0.2395], ["O", 0.5804, 0.5742, 0.2699], ["O", 0.4261, 0.3547, 0.011], ["O", 0.3114, 0.225, 0.8606], ["O", 0.7126, 0.1178, 0.9836], ["O", 0.3391, 0.8134, 0.7393], ["O", 0.6355, 0.6082, 0.0544], ["O", 0.6676, 0.283, 0.2898], ["O", 0.7218, 0.0689, 0.767], ["Si", 0.2831, 0.6642, 0.2712], ["Si", 0.6166, 0.0257, 0.6872], ["O", 0.016, 0.2334, 0.512], ["O", 0.9469, 0.7751, 0.1485], ["O", 0.159, 0.6913, 0.7156], ["O", 0.5395, 0.1353, 0.6571], ["O", 0.947, 0.718, 0.3614], ["Si", 0.8764, 0.8725, 0.0815], ["O", 0.9353, 0.9451, 0.3613], ["Si", 0.097, 0.0042, 0.0582], ["La", 0.1731, 0.6003, 0.5504], ["O", 0.5145, 0.7481, 0.8659], ["Si", 0.9588, 0.4848, 0.9104], ["O", 0.2884, 0.5583, 0.0067], ["Si", 0.2116, 0.7871, 0.7929], ["O", 0.2583, 0.1445, 0.2959], ["O", 0.6413, 0.5068, 0.8178], ["O", 0.0625, 0.4815, 0.6855], ["O", 0.883, 0.3967, 0.612], ["Si", 0.3648, 0.3987, 0.4906], ["O", 0.6282, 0.3495, 0.6451], ["O", 0.479, 0.1665, 0.3183], ["Si", 0.8119, 0.9787, 0.3088], ["O", 0.2282, 0.7579, 0.9285], ["O", 0.4816, 0.3757, 0.2319], ["O", 0.3886, 0.0266, 0.1637], ["O", 0.5079, 0.1565, 0.9198], ["Si", 0.6243, 0.3783, 0.7787], ["O", 0.8302, 0.7905, 0.7392], ["O", 0.1823, 0.0988, 0.569], ["La", 0.4657, 0.5306, 0.9574], ["O", 0.3656, 0.5597, 0.2323], ["O", 0.0632, 0.0852, 0.1618], ["Si", 0.1843, 0.4847, 0.9718], ["O", 0.7139, 0.2891, 0.8366], ["O", 0.0261, 0.4437, 0.442], ["O", 0.7535, 0.4672, 0.1854], ["Si", 0.9053, 0.6816, 0.2371], ["O", 0.4939, 0.3505, 0.813], ["O", 0.1438, 0.3891, 0.0614], ["Si", 0.0783, 0.1692, 0.6181], ["O", 0.3774, 0.9738, 0.3765], ["O", 0.5433, 0.9253, 0.7407]]}, "structure_after_r2scan": {"lattice_angstrom": [[12.088, 0.225, -0.149], [0.225, 11.767, -0.183], [-0.149, -0.183, 11.89]], "sites_fractional": [["O", 0.1235, 0.8785, 0.7936], ["La", 0.1396, 0.0179, 0.3557], ["O", 0.8884, 0.1439, 0.8775], ["O", 0.296, 0.3636, 0.3839], ["Si", 0.1122, 0.3789, 0.7592], ["O", 0.7982, 0.8028, 0.0068], ["Si", 0.8942, 0.447, 0.1559], ["O", 0.1345, 0.2694, 0.6799], ["Si", 0.6551, 0.8725, 0.4836], ["O", 0.4592, 0.3045, 0.5287], ["O", 0.6626, 0.9751, 0.576], ["Si", 0.693, 0.5875, 0.191], ["O", 0.5647, 0.9721, 0.0517], ["Si", 0.3597, 0.1064, 0.2683], ["O", 0.5082, 0.8824, 0.237], ["O", 0.7813, 0.682, 0.2323], ["Si", 0.4422, 0.8749, 0.8172], ["Si", 0.5739, 0.2629, 0.5868], ["O", 0.674, 0.2194, 0.5056], ["Si", 0.2631, 0.7918, 0.0485], ["O", 0.0332, 0.0801, 0.6917], ["O", 0.2103, 0.4165, 0.8428], ["O", 0.1862, 0.9038, 0.0796], ["O", 0.8826, 0.5365, 0.8079], ["O", 0.3922, 0.8215, 0.0684], ["Si", 0.982, 0.8315, 0.4448], ["O", 0.3772, 0.9645, 0.8983], ["O", 0.1082, 0.0682, 0.9443], ["Si", 0.4247, 0.2492, 0.9015], ["O", 0.7216, 0.9081, 0.3741], ["O", 0.8929, 0.6294, 0.6101], ["Si", 0.938, 0.3522, 0.4899], ["O", 0.5258, 0.8518, 0.4506], ["O", 0.9641, 0.5543, 0.2104], ["O", 0.4667, 0.4908, 0.4225], ["O", 0.2333, 0.7124, 0.152], ["O", 0.3448, 0.7761, 0.3407], ["Si", 0.8296, 0.7553, 0.6185], ["Si", 0.4589, 0.9293, 0.1166], ["O", 0.9585, 0.3325, 0.1905], ["O", 0.212, 0.5942, 0.334], ["Si", 0.4367, 0.8738, 0.3487], ["Si", 0.741, 0.2358, 0.3922], ["O", 0.5795, 0.1941, 0.1223], ["La", 0.241, 0.0481, 0.7845], ["La", 0.9443, 0.9552, 0.7964], ["Si", 0.4949, 0.5123, 0.2957], ["O", 0.7183, 0.7606, 0.5376], ["O", 0.8928, 0.4465, 0.015], ["O", 0.9707, 0.9247, 0.0136], ["O", 0.0079, 0.3593, 0.8468], ["La", 0.0086, 0.2297, 0.0221], ["O", 0.8352, 0.3286, 0.4043], ["O", 0.3102, 0.4822, 0.5735], ["Si", 0.7563, 0.1542, 0.8686], ["La", 0.153, 0.3934, 0.2743], ["O", 0.1121, 0.8392, 0.4516], ["O", 0.0681, 0.5513, 0.9451], ["O", 0.8216, 0.9538, 0.1833], ["O", 0.9209, 0.8389, 0.5666], ["La", 0.6881, 0.6948, 0.8923], ["Si", 0.9232, 0.5157, 0.6767], ["O", 0.793, 0.1152, 0.3441], ["Si", 0.5909, 0.1014, 0.0211], ["Si", 0.5433, 0.2663, 0.2311], ["O", 0.6097, 0.576, 0.2941], ["O", 0.3992, 0.3154, 0.0179], ["O", 0.3237, 0.2058, 0.8275], ["O", 0.7189, 0.1026, 0.9864], ["O", 0.3327, 0.8316, 0.7392], ["O", 0.6292, 0.6105, 0.0744], ["O", 0.6529, 0.2877, 0.3043], ["O", 0.717, 0.0615, 0.7695], ["Si", 0.2943, 0.6683, 0.2654], ["Si", 0.6084, 0.0329, 0.6884], ["O", 0.9825, 0.2237, 0.5208], ["O", 0.9587, 0.7771, 0.1692], ["O", 0.1828, 0.6767, 0.7063], ["O", 0.5467, 0.1528, 0.6594], ["O", 0.9463, 0.7133, 0.379], ["Si", 0.8799, 0.8635, 0.0924], ["O", 0.9355, 0.9443, 0.3746], ["Si", 0.0858, 0.9908, 0.0517], ["La", 0.1659, 0.5967, 0.5358], ["O", 0.5181, 0.7709, 0.8625], ["Si", 0.9613, 0.4809, 0.9078], ["O", 0.2874, 0.5382, 0.014], ["Si", 0.2183, 0.7769, 0.7892], ["O", 0.2379, 0.1609, 0.2761], ["O", 0.634, 0.5026, 0.855], ["O", 0.0584, 0.4867, 0.6864], ["O", 0.8796, 0.4085, 0.6047], ["Si", 0.3784, 0.4079, 0.482], ["O", 0.6228, 0.3649, 0.6661], ["O", 0.4576, 0.1928, 0.2976], ["Si", 0.8137, 0.9819, 0.3167], ["O", 0.2429, 0.7444, 0.9219], ["O", 0.4994, 0.3982, 0.21], ["O", 0.3811, 0.0416, 0.147], ["O", 0.5185, 0.1456, 0.9156], ["Si", 0.619, 0.378, 0.8017], ["O", 0.8102, 0.7949, 0.7461], ["O", 0.1681, 0.101, 0.5271], ["La", 0.4663, 0.4925, 0.0066], ["O", 0.4025, 0.5889, 0.2269], ["O", 0.0545, 0.0728, 0.1575], ["Si", 0.1843, 0.4702, 0.9712], ["O", 0.7087, 0.2829, 0.8519], ["O", 0.0341, 0.4267, 0.4418], ["O", 0.7661, 0.4667, 0.1842], ["Si", 0.9143, 0.6808, 0.2487], ["O", 0.4937, 0.3489, 0.8383], ["O", 0.143, 0.3757, 0.057], ["Si", 0.0766, 0.1662, 0.6026], ["O", 0.3639, 0.9969, 0.3587], ["O", 0.5215, 0.9472, 0.7345]]}, "notes_on_the_results": {"known_limit": "Against 12 measured cases on GaN and SiC, ten of this method's conduction edges were within about 0.8 eV, as often high as low. MgO's was about 3 eV too low, and that of an oxide of Al and Ti 1.5 eV too high. So a change in the barrier for electrons between insulators was no better than predicting none. "}, "run_times": ["r²SCAN and HSE06 on the channel's crystal in our DFT code (8 atoms): 8 s on 16 vCPUs (Intel Xeon).", "melt, quench and vibrations of the glass with PET-MAD, 6 runs (116 atoms): 2,178 to 2,872 s each on 4 vCPUs (AMD EPYC).", "r²SCAN relaxation of the glass in our DFT code, 6 runs (116 atoms): 149 to 492 s each on 16 vCPUs (AMD EPYC).", "levels of the glass in our DFT code, once with HSE06 and twice with dielectric-dependent PBE0, 6 runs (116 atoms): 288 to 485 s each on 16 vCPUs (AMD EPYC, Intel Xeon).", "melt and quench of the insulator on the channel with PET-MAD, 10 runs (296 atoms): 1,077 to 1,782 s each on 16 vCPUs (AMD EPYC).", "r²SCAN relaxation of the stack in our DFT code, 10 runs (392 atoms): 260 to 759 s each on 16 vCPUs (AMD EPYC, Intel Xeon)."]}